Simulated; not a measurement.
{"formula": "Ca3Pd2In3", "space_group": "P-62m", "property": "relaxed structure and formation energy", "method": {"name": "r²SCAN", "program": "dft", "known_error": "On alloys and other crystals with few anions or none in our tests, it missed measured formation enthalpies by 0.05 eV per atom and volumes by 1.5% on average. Its competing phases and elements may have used any of our builds. Put on one zero, their energies agreed within 0.13 meV per atom in nine of ten, but about one magnetic run in fifty ended in another state."}, "notes": ["A learned potential took the relaxation's first steps, and DFT finished it. No distortion of lower symmetry was looked for, except any that an order of spins or orbitals brings, so the crystal may be unstable against one.", "The hull is built from a list of measured and predicted phases of these elements, in the same method. Most of those were relaxed by a learned potential and then loosely by DFT, which in a few left the potential's cell as it was.", "In our tests the cohesive energies of 22 transition metals missed by 0.4 eV per atom on average, and a compound carries its elements' errors in proportion.", "The states at the Fermi level are averaged over about 0.1 eV.", "The formation energy is relative to fcc Ca, fcc Pd (ferromagnetic in r²SCAN, unlike the real metal; the moments lower that metal by about 10 meV per Pd atom) and tetragonal In.", "Our list of phases has no other structure of this formula, so none was compared."], "values": {"formation_energy_eV_per_atom": -0.641, "energy_above_hull_meV_per_atom": 83, "cohesive_energy_eV_per_atom": 3.35, "band_gap_eV": 0.0, "states_at_fermi_level_per_eV_per_atom": 0.48, "unenhanced_sommerfeld_coefficient_mJ_per_K2_per_mol_of_atoms": 1.13, "density_g_per_cm3": 5.76, "volume_Å3_per_atom": 24.43, "magnetic_order": "none", "dimensions_of_bonding": 3, "is_polar": false, "nearest_neighbours_Å": {"Pd–In": 2.9, "Ca–Pd": 3.03}, "neighbours": {"Ca": "4 Pd at 3.03 Å and 6 In (2 at 3.29 and 4 at 3.34 Å)", "Pd": "3 In at 2.90 Å and 6 Ca at 3.03 Å", "In": "2 Pd at 2.90 Å, 2 In at 3.18 Å and 6 Ca (2 at 3.29 and 4 at 3.34 Å)"}, "shortest_distances_of_other_pairs_Å": {"Ca–Ca": 3.94, "Pd–Pd": 4.0}, "lowest_mixture_of_other_formulas": [{"formula": "CaPdIn", "space_group": "Pnma", "share_of_atoms": 0.75, "formation_energy_eV_per_atom": -0.771, "structure_is_from": "the Materials Project"}, {"formula": "CaIn", "space_group": "I4/mmm", "share_of_atoms": 0.25, "formation_energy_eV_per_atom": -0.586, "structure_is_from": "the Materials Project"}], "energy_above_that_mixture_meV_per_atom": 83}, "structure": {"cell": {"a": 7.512, "c": 3.999}, "sites": [["Ca", "3f", 0.4081, 0, 0], ["Pd", "2d", "1/3", "2/3", 0.5], ["In", "3g", 0.7558, 0, 0.5]], "relaxed_in": "r²SCAN", "before_relaxation": {"source": "a calculated one from the Alexandria database", "space_group": "P-62m", "cell": {"a": 7.645, "c": 3.906}, "sites": [["Ca", "3f", 0.4096, 0, 0], ["Pd", "2d", "1/3", "2/3", 0.5], ["In", "3g", 0.7578, 0, 0.5]]}}, "notes_on_the_results": {"notes": ["No moments survive from a start with parallel spins."]}, "run_times": {"relaxation_and_ground_state": ["The learned potential PET-MAD, first guess at the structure, which DFT may not use (8 atoms): 6 s on 4 vCPUs (AMD EPYC).", "r²SCAN single point, 4 runs (8 atoms): from 17 s (225 k-points, light settings) to 36 s (225 k-points, spin-polarised, light settings) on 4 vCPUs (Intel Xeon), summing to 1.9 min.", "r²SCAN relaxation (8 atoms, 225 k-points, 4 steps): 31 s on 4 vCPUs (Intel Xeon).", "r²SCAN relaxation (8 atoms, 588 k-points, 5 steps): 29 s on 16 vCPUs (Intel Xeon).", "r²SCAN single point with band energies (8 atoms, 270 k-points, bands at 128 k-points): 22 s on 16 vCPUs (Intel Xeon).", "Together these used 24 vCPU-minutes."]}}